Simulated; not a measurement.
{"film": "amorphous In–Ga–Zn oxide (In:Ga:Zn = 2:2:1)", "defect": "one added H", "method": "Plane-wave PAW DFT in VASP 6.6.1, with the potentials In_d, Ga_d_GW, Zn, O and H, at 450 eV, in a periodic amorphous cell of about 72 metal atoms, made self-consistent at the one k-point (¼, ¼, ¼). Each run begins with a rough one in PBEsol, which in a charged cell gives a BRMIX warning, as it starts from neutral atoms. Every run is a single point at a structure that r²SCAN relaxed in our DFT code, in a cell that a learned potential had quenched. A defect's structure is a minimum from a search about one site. It needn't be the lowest there, nor its charge the stable one. The cell has one defect for about 100 O, and a uniform background cancels any charge. Its O are matched to the perfect film's by the least movement, which also names any vacant site, and a distance from the defect is from the nearest of that site and its H. The O K edge is the absorption of X-rays by one O's 1s electron, in the dipole approximation, as the mean of three polarisations. The cell is made self-consistent, without spin, with a whole 1s electron or half of one taken from that O and from the cell, in the meta-GGA r²SCAN or LAK. With that density held, the empty levels are found at four special k-points. A line's energy is its level, plus the cost in total energy of the whole hole in the same functional, plus one constant for each method, which puts crystalline ZnO's highest peak at 537.6 eV, the median of seven published spectra, which span 1.1 eV. Lines are Gaussians, 1 eV wide at half height, and there are no vibrations or excitations of a second electron. Everything is for 528 to 548 eV. The edge is where the cross-section first reaches 0.25 Mb, the mean energy is weighted by it, and a peak is a maximum that stands out by 3% of the highest. An initial-state shift is the depth of r²SCAN's 1s level with no hole, less the mean in the perfect cell. For that, the levels of the half of the atoms that lie furthest from the defect are aligned with the perfect cell's. The O is the hydroxyl's, or at a vacancy the one within 4 Å whose level the vacancy changes most, up or down. It's compared with the O at the same site of the perfect film. A film's spectrum would be the mean over all its O. The initial-state shifts aren't corrected for the charged defect's periodic images or background. In, Ga and Zn count as bonded to O within 2.65, 2.35 and 2.5 Å, and to H within 2.45, 2.2 and 2.25, and H to O within 1.3.", "film's_making": "The film is modelled by 8 cubic, periodic and stoichiometric cells of 168 atoms, with no surface and no hydrogen of their own. A learned potential cooled each from a melt, at 10 K/ps from 1,900 to 700 K, at no pressure. r²SCAN relaxed the cells to zero pressure, though a cube keeps a shear stress of about 1 GPa, and aged them: it put a vacancy (neutral, and +2) or a proton at each O, or a hydride beside each metal atom, relaxed, undid that and relaxed again, and kept any form that was over 0.04 eV lower with no O–O or metal–metal bond. A wider search can still find lower ones. A sputtered or ALD film isn't made so, and its structure may differ.", "known_errors": "At three sites in r²SCAN with a whole hole, a 3×3×3 mesh in place of the four k-points changed the cross-section by 1% on average, and moved the edge and peaks by at most 0.1 eV, though a faint peak can come or go. No larger cell was tried, and no second code has repeated a spectrum.", "lab_check": "Six measured peaks of crystalline β-Ga₂O₃, In₂O₃ and Mg(OH)₂ were compared with our nearest ones. On the scale that we had fixed beforehand, from the highest peaks of ZnO and MgO, r²SCAN's with a whole hole were 1.0 eV off on average, or 30% of the peaks' spacing, which misses our bar of 15%. That matched different peaks of MgO, so after seeing the spectra we set the scale here on ZnO alone. On it the miss is 0.5 eV (15%) with a whole hole in either functional, which is no fresh test. Half a hole does as well on the oxides, but gives no separate first peak in the hydroxide. The heights weren't checked, and we found no measured spectrum of a film like these or of a defect.", "series": "O K edges: added H atoms in amorphous In–Ga–Zn oxide (In:Ga:Zn = 2:2:1)", "cell": {"name": "cell 1, site 90, from a later search", "atoms_with_no_defect": "In28 Ga28 Zn14 O98", "side_Å": 12.92, "film's_density_g/cm³": 5.88}, "charge": "+1", "hydrogen_is": "a hydroxyl", "atoms_within_4_Å_of_the_defect_or_described_below,_by_their_numbers_in_this_cell,_xyz_in_Å": "H 168: 0.00 0.00 0.00; O 167: -0.49 -0.02 -0.86; O 132: 0.98 -0.22 1.49; O 159: -0.03 -2.64 0.18; In 21: 0.32 -1.95 -1.86; Zn 56: -1.87 -2.06 0.78; O 123: -2.66 -0.42 1.14; In 11: -0.27 1.74 -2.40; Zn 58: 0.39 1.08 2.75; In 16: -2.83 0.08 -0.94; O 106: 2.99 -0.41 -0.54; In 0: 1.34 -2.33 1.74; O 160: -0.54 3.07 -0.80; O 71: 1.21 -0.38 -2.98; In 14: 2.95 0.57 1.31; O 103: -1.43 1.93 2.35; O 90: -2.02 0.55 -2.83; O 145: -2.88 -2.02 -1.12; In 1: -2.08 2.99 0.59; Ga 46: -2.70 0.59 2.63; In 15: 2.96 0.64 -2.46; O 72: 1.73 2.35 -2.61", "about_this_form": ["The film doesn't go back once this defect is undone, so its changes include a lasting rearrangement."], "O": "atom 167", "is": "a hydroxyl's O", "neighbours_(and_how_many_O_each_metal_has)": "In at 2.32 Å (6 O), In at 2.34 Å (5 O), In at 2.35 Å (6 O); H at 0.989 Å", "from_the_defect_Å": 0.99, "in_the_perfect_film": "Zn at 1.94 Å (4 O), In at 2.17 Å (5 O), In at 2.23 Å (6 O), In at 2.29 Å (6 O)", "moved_from_there_Å": 0.91, "initial-state_shift_in_r²SCAN_eV": -0.07, "of_which_the_change_from_the_perfect_film_eV": 0.4, "absorption_in_the_perfect_film": {"cross-section_in_Mb_at_every_0.5_eV_from_528_eV": {"r²SCAN, whole hole": "0.00 0.00 0.00 0.00 0.01 0.03 0.12 0.29 0.56 0.86 0.93 0.79 0.75 0.72 0.61 0.57 0.53 0.48 0.56 0.70 0.79 0.78 0.71 0.74 0.83 0.82 0.63 0.48 0.43 0.39 0.34 0.30 0.26 0.23 0.22 0.25 0.30 0.32 0.34 0.38 0.41", "r²SCAN, half a hole": "0.00 0.00 0.00 0.01 0.04 0.09 0.18 0.33 0.61 0.84 0.85 0.84 0.90 0.84 0.74 0.64 0.52 0.53 0.66 0.79 0.86 0.83 0.82 0.94 1.09 1.05 0.83 0.68 0.59 0.50 0.42 0.35 0.30 0.26 0.28 0.33 0.35 0.36 0.39 0.43 0.44", "LAK, whole hole": "0.00 0.00 0.00 0.00 0.01 0.04 0.14 0.32 0.59 0.86 0.89 0.77 0.75 0.69 0.57 0.54 0.50 0.46 0.56 0.67 0.75 0.74 0.69 0.72 0.78 0.77 0.61 0.47 0.43 0.40 0.35 0.29 0.25 0.23 0.22 0.26 0.30 0.32 0.34 0.38 0.39"}, "peaks_in_eV_(and_Mb)": {"r²SCAN, whole hole": "532.8 (0.94), 538.2 (0.80), 540.2 (0.84)", "r²SCAN, half a hole": "532.7 (0.87), 534.0 (0.90), 538.1 (0.87), 540.2 (1.11)", "LAK, whole hole": "532.8 (0.91), 538.2 (0.76), 540.2 (0.80)"}, "edge_eV": {"r²SCAN, whole hole": 531.41, "r²SCAN, half a hole": 531.27, "LAK, whole hole": 531.33}, "mean_energy_eV": {"r²SCAN, whole hole": 538.33, "r²SCAN, half a hole": 538.5, "LAK, whole hole": 538.31}}, "absorption_with_the_defect": {"cross-section_in_Mb_at_every_0.5_eV_from_528_eV": {"r²SCAN, whole hole": "0.00 0.00 0.00 0.00 0.00 0.00 0.01 0.02 0.09 0.21 0.39 0.63 0.65 0.46 0.48 0.62 0.70 0.84 1.12 1.38 1.37 1.09 0.89 0.79 0.64 0.53 0.49 0.45 0.44 0.42 0.37 0.34 0.36 0.43 0.48 0.51 0.53 0.49 0.39 0.34 0.34", "r²SCAN, half a hole": "0.00 0.00 0.00 0.00 0.00 0.01 0.03 0.07 0.14 0.24 0.45 0.65 0.58 0.46 0.51 0.57 0.59 0.64 0.73 0.90 1.08 1.11 1.09 1.09 1.08 1.00 0.82 0.71 0.68 0.58 0.47 0.44 0.46 0.51 0.57 0.63 0.63 0.54 0.45 0.41 0.39", "LAK, whole hole": "0.00 0.00 0.00 0.00 0.00 0.00 0.00 0.02 0.08 0.18 0.35 0.59 0.68 0.52 0.52 0.67 0.73 0.84 1.14 1.39 1.30 1.00 0.81 0.75 0.64 0.50 0.46 0.44 0.44 0.44 0.38 0.34 0.35 0.40 0.46 0.49 0.51 0.50 0.40 0.34 0.33"}, "peaks_in_eV_(and_Mb)": {"r²SCAN, whole hole": "533.7 (0.68), 537.7 (1.42), 546.0 (0.53)", "r²SCAN, half a hole": "533.6 (0.66), 538.3 (1.12), 545.8 (0.64)", "LAK, whole hole": "533.8 (0.69), 537.6 (1.40), 546.2 (0.52)"}, "edge_eV": {"r²SCAN, whole hole": 532.65, "r²SCAN, half a hole": 532.54, "LAK, whole hole": 532.73}, "mean_energy_eV": {"r²SCAN, whole hole": 539.38, "r²SCAN, half a hole": 539.86, "LAK, whole hole": 539.36}}, "change_from_the_perfect_film_eV": {"edge": {"r²SCAN, whole hole": 1.23, "r²SCAN, half a hole": 1.27, "LAK, whole hole": 1.4}, "mean energy": {"r²SCAN, whole hole": 1.06, "r²SCAN, half a hole": 1.37, "LAK, whole hole": 1.05}}, "run_times": ["r²SCAN ground state, with core levels and field gradients, in VASP, 2 runs (168 to 169 atoms): 682 to 822 s each on 16 vCPUs (AMD EPYC, Intel Xeon).", "r²SCAN single point with a core hole, and its absorption at that density, in VASP, 2 runs (168 to 169 atoms): 2,211 to 2,866 s each on 16 vCPUs (AMD EPYC).", "r²SCAN single point with half a core hole, and its absorption at that density, in VASP, 2 runs (168 to 169 atoms): 2,059 to 2,225 s each on 16 vCPUs (AMD EPYC).", "LAK single point with a core hole, and its absorption at that density, in VASP, 2 runs (168 to 169 atoms): 2,362 to 3,007 s each on 16 vCPUs (AMD EPYC).", "LAK ground state, with core levels and field gradients, in VASP, 2 runs (168 to 169 atoms): 789 to 872 s each on 16 vCPUs (AMD EPYC)."]}